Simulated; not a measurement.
{"formula": "Li3MnCl6", "space_group": "P2_1/c", "property": "relaxed structure and formation energy", "method": {"name": "r²SCAN+U (U = 1.7 eV on Mn)", "program": "dft", "known_error": "On oxides and halides with a U in our tests, it missed measured formation enthalpies by 0.03 eV per atom and volumes by 1% on average. Its competing phases and elements may have used any of our builds. Put on one zero, their energies agreed within 0.13 meV per atom in nine of ten, but about one magnetic run in fifty ended in another state."}, "notes": ["A learned potential took the relaxation's first steps, and DFT finished it. No distortion of lower symmetry was looked for, except any that an order of spins or orbitals brings, so the crystal may be unstable against one.", "The hull is built from a list of measured and predicted phases of these elements, in the same method. Most of those were relaxed by a learned potential and then loosely by DFT, which in a few left the potential's cell as it was.", "The energies of the metals with a U, and of O₂, F₂ and Cl₂, each have a shift that is fitted to measured formation enthalpies.", "A label such as Li1 counts that element's sites, in the structure's order.", "The formation energy is relative to bcc Li, Mn's fitted energy and Cl₂'s fitted energy.", "Our list of phases has no other structure of this formula, so none was compared.", "In our tests on five chlorides and bromides, the gap in r²SCAN with a U was up to 1.5 eV too narrow.", "r²SCAN+U can choose the wrong magnetic order, or give one to a crystal that really has none."], "caution": "Some of these results are doubtful; see the notes after them.", "values": {"formation_energy_eV_per_atom": -1.695, "energy_above_hull_meV_per_atom": 47, "band_gap_eV": 1.12, "gap_is_direct": false, "least_direct_gap_eV": 1.14, "density_g_per_cm3": 2.36, "volume_Å3_per_atom": 20.28, "magnetic_order": "antiferromagnetic", "kind_of_order_is_decided_in_this_method": false, "net_moment_μB_per_formula_unit": 0.0, "dimensions_of_bonding": 3, "is_polar": false, "nearest_neighbours_Å": {"Mn–Cl": 2.29, "Li–Cl": 2.4}, "neighbours": {"Li1": "6 Cl (2 at 2.50, 2 at 2.60 and 2 at 2.65 Å) [LiCl₆ octahedron, angles 82 to 98°]", "Li2": "5 Cl at 2.40 to 2.62 Å [LiCl₅ square pyramid]", "Mn": "6 Cl (2 at 2.29, 2 at 2.33 and 2 at 2.67 Å) [MnCl₆ octahedron, uneven bonds]", "Cl1": "3 Li (1 at 2.40, 1 at 2.44 and 1 at 2.50 Å) and 1 Mn at 2.67 Å", "Cl2": "1 Mn at 2.33 Å and 3 Li (1 at 2.54 and 2 at 2.60 Å)", "Cl3": "1 Mn at 2.29 Å and 2 Li at 2.62 and 2.65 Å"}, "shortest_distances_of_other_pairs_Å": {"Li–Li": 3.14, "Li–Mn": 3.57}, "lowest_mixture_of_other_formulas": [{"formula": "LiMnCl4", "space_group": "P-1", "share_of_atoms": 0.6, "formation_energy_eV_per_atom": -1.53, "structure_is_from": "Alexandria"}, {"formula": "LiCl", "space_group": "Fm-3m", "share_of_atoms": 0.4, "formation_energy_eV_per_atom": -2.059, "structure_is_from": "the Materials Project"}], "energy_above_that_mixture_meV_per_atom": 47}, "structure": {"cell": {"a": 6.167, "b": 6.84, "c": 10.975, "beta": 118.84}, "sites": [["Li", "2a", 0, 0, 0], ["Li", "4e", 0.1444, 0.1134, 0.6768], ["Mn", "2d", 0.5, 0, 0.5], ["Cl", "4e", 0.1122, 0.0545, 0.2487], ["Cl", "4e", 0.2443, 0.6721, 0.064], ["Cl", "4e", 0.4002, 0.2169, 0.0731]], "relaxed_in": "r²SCAN+U (U = 1.7 eV on Mn)", "before_relaxation": {"source": "a calculated one from the Alexandria database", "space_group": "P2_1/c", "cell": {"a": 6.211, "b": 7.008, "c": 10.968, "beta": 117.81}, "sites": [["Li", "2a", 0, 0, 0], ["Li", "4e", 0.1311, 0.1163, 0.6716], ["Mn", "2d", 0.5, 0, 0.5], ["Cl", "4e", 0.1115, 0.0544, 0.2455], ["Cl", "4e", 0.2466, 0.6677, 0.0631], ["Cl", "4e", 0.3977, 0.2264, 0.0714]]}}, "notes_on_the_results": {"notes": ["Through its 6 Cl, Li1 shares faces with 2 Li, and corners with 4 Li (Li–Cl–Li 115 to 123°) and 6 Mn. Through its 5 Cl, Li2 shares a face with 1 Li, edges with 1 Li and 2 Mn, and corners with 4 Li (Li–Cl–Li 115 to 137°) and 1 Mn. Through its 6 Cl, Mn shares edges with 4 Li, and corners with 8 Li.", "The magnetic order is undecided, since the lowest states are too close to rank with confidence.", "Occupations of the d shells' natural orbitals, out of 1 for each spin, with U = 1.7 eV on Mn: Mn, majority 1.00 × 3, 0.99, 0.61 and minority 0.25, 0.13, 0.07, 0.06, 0.05.", "The electrons with a U may settle in several states, and this is the lowest that a search found in this cell.", "The band gap is indirect, from the zone-boundary point k = (0, 0.5, 0) to the zone-boundary point k = (0, 0.5, 0.5). The least direct gap lies at the zone-boundary point k = (0, 0.5, 0). Here k is in the reciprocal axes of the conventional cell."]}, "run_times": {"relaxation_and_ground_state": ["The learned potential PET-OMat, first guess at the structure, which DFT may not use (20 atoms): 7 s on 4 vCPUs (AMD EPYC).", "r²SCAN+U single point, 7 runs (20 atoms, spin-polarised): from 12 s (12 k-points, light settings) to 41 s (24 k-points) on 4 vCPUs (Intel Xeon), summing to 3.3 min.", "r²SCAN+U single point, 10 runs (spin-polarised): from 6 s (40 atoms, 8 k-points, light settings) to 30 s (20 atoms, 96 k-points) on 16 vCPUs, summing to 2.2 min.", "r²SCAN+U search for the lowest filling of the orbitals, 2 runs (20 atoms, 8 k-points, spin-polarised, light settings): 17 to 66 s each on 4 vCPUs (Intel Xeon).", "r²SCAN+U relaxation (20 atoms, 24 k-points, spin-polarised, 6 steps): 12 s on 16 vCPUs (Intel Xeon).", "r²SCAN+U single point with band energies, 2 runs (20 atoms, 96 k-points, spin-polarised): 28 s (bands at 76 k-points) and 56 s (bands at 113 k-points) on 16 vCPUs (Intel Xeon).", "Together these used 79 vCPU-minutes."]}}